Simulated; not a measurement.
{"formula": "Ca3Zn6Ge5", "space_group": "Pmmn", "property": "orbital make-up of the electronic states", "method": {"name": "r²SCAN, with Löwdin's projections of the states", "program": "our DFT code", "known_error": "In our tests on 61 crystals, our DFT code and VASP agreed within 0.05 eV on a centre and 1 point on a share nine times in ten, but another choice of orbitals often changes a share by 10 to 60% of itself, and typically moves a centre by 0.1 eV, or by 0.3 for an early metal's d and 0.7 for a metal's p."}, "notes": ["Our DFT code projects the states on free atoms' orbitals, made orthogonal by Löwdin's method, and our own script averages over energy, so counts and shares are approximate.", "A shell's centre is the mean energy of the middle 80% of its filled states, over all its element's atoms, and its marks are the means around their 10% and 90% points. Its count includes its share of the bonds, so a formally empty shell has one too.", "In our tests against measurement (in arXiv:1505.05245 and arXiv:2007.11150), r²SCAN put the d states of Zn and Cd 1.6 to 3.2 eV too high.", "Energies are from the Fermi level, and states are counted down to −17 eV. A shell may have gaps between its marks, so its centre is a mean and needn't be a level. Weight in a distant band can pull a mark far out, and the centre too.", "Densities of states are of both spins, and are converged to about 5%, except beside narrow peaks and in dips. Those at the Fermi level are averaged over about 0.1 eV, so beside a steep edge they take in its tail.", "The rest of the states lies in shells that aren't named, such as most elements' outer s, or in no orbital, as between the atoms. Most metals' empty p shells aren't projected on, so their neighbours' counts and shares take in part of that weight.", "The empty d shell of Ca is projected on for the shares, and not for the counts.", "The d shell of Ca is wide enough to take in part of the neighbours' states, so its weight at the Fermi level can be too high."], "values": {"filled_shells": {"Zn 3d": {"electrons_per_atom": 10.0, "centre_eV": -7.74, "lower_mark_eV": -8.1, "upper_mark_eV": -7.4}, "Ge 4s": {"electrons_per_atom": 1.7, "centre_eV": -8.62, "lower_mark_eV": -10.6, "upper_mark_eV": -3.6}, "Ge 4p": {"electrons_per_atom": 4.0, "centre_eV": -2.76, "lower_mark_eV": -6.3, "upper_mark_eV": -0.7}}, "states_at_the_fermi_level_per_eV_per_atom": 0.23, "mean_states_per_eV_per_atom_in_ranges_from_the_fermi_level": {"−1.5 to 0 eV": 0.35, "−0.3 to 0 eV": 0.25, "0 to 0.3 eV": 0.26, "0 to 1.5 eV": 0.22}, "shares_at_the_fermi_level_percent": {"Ge 4p": 50, "Ca 3d": 21, "Ge 4s": 3, "Zn 3d": 2, "the rest": 24}, "states_at_the_fermi_level_per_eV_per_atom_of_its_element": {"Ca 3d": 0.23, "Zn 3d": 0.011, "Ge 4s": 0.019, "Ge 4p": 0.32}}, "structure": {"origin_choice": 2, "cell": {"a": 4.074, "b": 12.331, "c": 10.745}, "sites": [["Ca", "2a", 0.25, 0.25, 0.247], ["Ca", "4e", 0.25, 0.5896, 0.249], ["Zn", "2b", 0.25, 0.75, -0.0079], ["Zn", "2b", 0.25, 0.75, 0.4906], ["Zn", "4e", 0.25, 0.0849, 1.0026], ["Zn", "4e", 0.25, 0.5719, 0.6228], ["Ge", "2a", 0.25, 0.25, 0.8599], ["Ge", "4e", 0.25, 0.1162, 0.5171], ["Ge", "4e", 0.25, 0.5802, 0.8535]], "relaxed_in": "r²SCAN", "starting_structure": "a calculated one from the Alexandria database"}, "ground_state": {"method": "r²SCAN", "program": "our DFT code", "energy_above_hull_meV_per_atom": 45, "magnetic_order": "none"}, "notes_on_the_results": {"notes": ["Within 1.5 eV of the Fermi level the density of states, per eV and atom and averaged over about 0.1 eV, is highest (0.50) at the lower end of that range. Within 1.5 eV of the Fermi level it is lowest (0.16) at +0.95 eV."]}, "run_times": {"this_property": ["Our DFT code, r²SCAN single point with density of states, 2 runs (28 atoms, 108 k-points, 576-point k-mesh for the density of states): 2.2 to 3.3 min each on 16 vCPUs (Intel Xeon).", "Of these, the runs added for the analysis of the shells (methods run: r²SCAN) used 36 vCPU-minutes.", "Of these, the runs added for the analysis of the Fermi level (methods run: r²SCAN) used 53 vCPU-minutes.", "A calculation may also rest on runs that weren't added for it."]}}